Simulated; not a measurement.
{"formula": "K2Cu5(OH)4Cl8·2H2O", "space_group": "Pc", "property": "a calculation that gave no result", "of": {"calculation": "magnetocrystalline anisotropy", "settings": {"functional": "r2SCAN", "self-consistent": false}}, "method": {"name": "magnetocrystalline anisotropy, for the crystal as relaxed in r²SCAN+U (U = 3 eV on Cu)", "program": "dft"}, "notes": ["The remaining notes are on the crystal's structure and ground state.", "In our tests on five chlorides and bromides, the gap in r²SCAN with a U was up to 1.5 eV too narrow.", "r²SCAN+U can choose the wrong magnetic order, or give one to a crystal that really has none."], "structure": {"cell": {"a": 11.639, "b": 6.524, "c": 11.753, "beta": 91.4}, "sites": [["K", "2a", 0, 0.1392, 0], ["K", "2a", 0.1636, 0.3547, 0.6341], ["Cu", "2a", 0.3692, 0.2417, 0.0105], ["Cu", "2a", 0.5731, 0.0918, 0.5526], ["Cu", "2a", 0.5859, 0.2533, 0.8129], ["Cu", "2a", 0.5983, 0.4082, 0.073], ["Cu", "2a", 0.8022, 0.2636, 0.6178], ["O", "2a", 0.0188, 0.3513, 0.2125], ["O", "2a", 0.1554, 0.1462, 0.4], ["O", "2a", 0.4969, 0.3894, 0.9312], ["O", "2a", 0.5044, 0.1643, 0.1075], ["O", "2a", 0.6671, 0.3365, 0.5187], ["O", "2a", 0.6717, 0.1121, 0.6948], ["H", "2a", 0.047, 0.2472, 0.265], ["H", "2a", 0.1826, 0.2848, 0.3872], ["H", "2a", 0.2171, 0.0623, 0.3723], ["H", "2a", 0.4693, 0.479, 0.4026], ["H", "2a", 0.4818, 0.1509, 0.1863], ["H", "2a", 0.6906, 0.3495, 0.4402], ["H", "2a", 0.7012, 0.0173, 0.2246], ["H", "2a", 0.9467, 0.3939, 0.2439], ["Cl", "2a", 0.2285, 0.3742, 0.9001], ["Cl", "2a", 0.2504, 0.1214, 0.1401], ["Cl", "2a", 0.4473, 0.3474, 0.6778], ["Cl", "2a", 0.4565, 0.1054, 0.3925], ["Cl", "2a", 0.7137, 0.3955, 0.2345], ["Cl", "2a", 0.7218, 0.1557, 0.9483], ["Cl", "2a", 0.9218, 0.3741, 0.4853], ["Cl", "2a", 0.9389, 0.1328, 0.7303]], "relaxed_in": "r²SCAN+U (U = 3 eV on Cu)", "starting_structure": "a measured one from the Crystallography Open Database"}, "ground_state": {"method": "r²SCAN+U", "program": "dft", "energy_above_hull_meV_per_atom": 1, "magnetic_order": "ferrimagnetic"}, "notes_on_the_results": {"notes": ["The anisotropy is not settled, since second variation couldn't be solved, and self-consistent runs alone aren't made for an order of so low a symmetry. The finest k-mesh has 16 points, with a smearing of 0.05 eV.", "The remaining notes are on the crystal's structure and ground state.", "The crystal's relaxation began in space group P2_1/c with 58 atoms in the primitive cell, and didn't keep that symmetry."]}, "run_times": {"this_calculation": ["r²SCAN single point with force-theorem magnetic anisotropy, stopped by an error (58 atoms, 12 k-points, spin-polarised): 10 min on 16 vCPUs (AMD EPYC).", "r²SCAN single point, 2 runs (58 atoms, spin-polarised): 1.9 min (16 k-points) and 2.0 min (12 k-points) on 16 vCPUs (AMD EPYC).", "pymatgen, Ewald sums of magnetic dipoles: 1 s on 4 vCPUs (Intel Xeon).", "Together these used 3.7 vCPU-hours."]}}